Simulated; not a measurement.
{"material": "TiAl₃ on Ge(111)", "family": "metallic compounds on silicon and germanium", "design": {"semiconductor": "Ge", "face": "(111)", "contact": "TiAl3"}, "name": "TiAl₃ on Ge(111)", "semiconductor": "Ge", "semiconductor_face": "(111)", "contact": "TiAl3", "contact_structure": "D0₂₂", "contact_space_group": "I4/mmm", "spin": "none, so any magnetic order is left out", "terminating_element": null, "segregated_element": null, "method": "Periodic cells of alternating semiconductor and contact, each with two interfaces and its own orientation of the contact, which takes the strain. The learned potential PET-MAD chose each cell's endings and arrangement. Our DFT code then relaxed all but the semiconductor's middle in r²SCAN (PAW, 480 eV). A barrier joins r²SCAN's Fermi level to the bulk's HSE06 band edges through the electrostatic potential in that middle, with spin–orbit coupling in the valence edge. It and the interface energy are means of the cell's two interfaces. The interface energy is against the bulk semiconductor and the strained contact, whose strain energy is the learned potential's, at the chemical potentials given, and against the pure element for any added atoms. A relaxation has settled once its forces are under 0.12 eV/Å and the next step promises under 0.03 eV, or once they are under 0.35 eV/Å and two steps have gained under 0.03 eV.", "check_against_measurements": {"summary": "This method failed its comparison with measurements on such contacts. Against published barriers of 12 compound contacts on Si and Ge, half of them sputtered nitrides and most with one reading, it was 0.30 eV off (root mean square). The difference between two contacts was 0.36 eV off, which is worse than the 0.26 eV of predicting none, and had the right sign in only 7 of 18 pairs that differ by 0.2 eV or more. Three of the nitrides, including the worst miss, had an amorphous layer at the interface, which the calculation lacks, but it fails without them too. SiGe and interface energies are unchecked. So these values are this method's, and aren't known to be a real contact's.", "properties": {}}, "known_limit": "In the comparison with measurements, six of the seven contacts on Ge whose electron barriers were calculated under 0.35 eV measure 0.49 to 0.60 eV. So a low calculated electron barrier on Ge, or a high one for holes, is probably not a real contact's.", "notes": ["every interface is clean and at 0 K; the search lets the outer 3 to 4 Å of each crystal mix, which for a reactive metal can take up most or all of the contact, as that may be only 11 Å thick", "the search is short and can miss the lowest arrangement, and the barriers have no image lowering or band bending", "the k-mesh is shifted to leave out the zone's centre, so states at a band's very edge aren't sampled; a negative barrier means that the Fermi level lies in the band, and its size is rough", "VASP supplied the band edges' small steps from the k-mesh to the true extrema, and the spin–orbit shift"], "caution": "Some of these results are doubtful; see the notes after them.", "electron_barrier_eV": 0.58, "hole_barrier_eV": 0.08, "hse06_band_gap_eV": 0.65, "interface_energy_J_per_m2": 0.87, "values_are": "means over the cells", "cells_without_a_result": 0, "barrier_standard_error_eV": 0.08, "barrier_standard_error_is": "from the 0.14 eV by which such a contact's cells usually scatter", "chemical_potentials_against_the_elements_eV": {"Ge": 0.0, "Ti": -0.87, "Al": -0.29}, "cells": [{"contact_face": "(101)", "contact_strains_percent": [-0.5, -6.2], "area_angstrom2": 83.7, "formula": "Al60Ge93Ti26", "electron_barrier_eV": 0.62, "hole_barrier_eV": 0.03, "interface_energy_J_per_m2": 0.78, "rough_electron_barriers_at_the_semiconductors_upper_and_lower_faces_from_the_field_in_its_middle_eV": [0.71, 0.52], "k_mesh": [4, 2, 1], "largest_force_eV_per_angstrom": 0.098, "relaxation_settled": true, "thickest_mixed_layer_angstrom": 2.8, "contact_atoms": 86, "contact_atoms_over_3.6_angstrom_from_the_semiconductors": 52, "structure_from_the_learned_potential": {"lattice_angstrom": [[0.0, 6.951, 0.0], [-12.04, 0.0, 0.0], [2.047, -1.955, 40.356]], "species": ["Al", "Al", "Al", "Al", "Al", "Al", "Al", "Al", "Al", "Al", "Al", "Al", "Al", "Al", "Al", "Ti", "Ti", "Ti", "Ti", "Ti", "Ge", "Ge", "Ge", "Ge", "Ge", "Ge", "Ge", "Ge", "Ge", "Al", "Ge", "Ge", "Ge", "Ge", "Ge", "Ge", "Ge", "Ge", "Ge", "Ge", "Ge", "Ge", "Ge", "Ge", "Ge", "Ge", "Ge", "Ge", "Ge", "Ge", "Ge", "Ge", "Ge", "Ge", "Ge", "Ge", "Ge", "Ge", "Ge", "Ge", "Ge", "Ge", "Ge", "Ge", "Ge", "Ge", "Ge", "Ge", "Ge", "Ge", "Ge", "Ge", "Ge", "Ge", "Ge", "Ge", "Ge", "Ge", "Ge", "Ge", "Ge", "Ge", "Ge", "Ge", "Ge", "Ge", "Ge", "Ge", "Ge", "Ge", "Ge", "Ge", "Ge", "Ge", "Ge", "Ge", "Ge", "Ge", "Ge", "Ge", "Ge", "Ge", "Ge", "Ge", "Ge", "Ge", "Ge", "Ge", "Ti", "Ge", "Ge", "Ge", "Ge", "Ge", "Ti", "Ti", "Ti", "Ti", "Ti", "Ge", "Al", "Al", "Al", "Al", "Al", "Al", "Al", "Al", "Al", "Al", "Al", "Al", "Al", "Al", "Ti", "Ti", "Ti", "Ti", "Ti", "Al", "Al", "Al", "Al", "Al", "Al", "Al", "Al", "Al", "Al", "Al", "Al", "Al", "Al", "Al", "Ti", "Ti", "Ti", "Ti", "Ti", "Al", "Al", "Al", "Al", "Al", "Al", "Al", "Al", "Al", "Al", "Al", "Al", "Al", "Al", "Al", "Ti", "Ti", "Ti", "Ti", "Ti"], "cartesian_positions_angstrom": [[-7.47, 2.204, -15.8], [-5.079, 4.986, -15.793], [-9.884, 6.36, -15.799], [-2.669, 0.807, -15.79], [-0.265, 3.572, -15.794], [-2.402, 5.217, -14.881], [-12.027, 1.029, -14.856], [-7.214, 6.619, -14.841], [-9.621, 3.816, -14.849], [-4.802, 2.482, -14.833], [-4.503, 6.831, -14.037], [-9.259, 1.273, -14.042], [-11.668, 5.41, -14.027], [-2.074, 2.644, -14.014], [-6.891, 4.049, -14.005], [-1.806, 0.09, -12.988], [-11.445, 2.833, -12.977], [-8.99, 5.622, -12.964], [-6.565, 1.512, -12.939], [-4.109, 4.354, -12.9], [-1.379, 4.607, -12.409], [-10.9, 0.31, -12.397], [-3.922, 1.748, -12.299], [-8.556, 3.033, -12.291], [-6.232, 5.85, -12.264], [-5.837, 3.305, -11.152], [-8.045, 0.216, -11.129], [-3.737, 6.423, -11.132], [-10.317, 4.159, -11.065], [-1.867, 2.679, -11.035], [-0.605, 0.472, -10.774], [-10.016, 3.568, -8.694], [-7.991, 0.029, -8.676], [-5.985, 3.462, -8.676], [-3.976, 6.892, -8.664], [-2.013, 3.428, -8.659], [-12.047, 0.04, -8.477], [-9.988, 1.226, -7.826], [-5.986, 1.148, -7.821], [-7.995, 4.656, -7.82], [-3.993, 4.6, -7.79], [-0.012, 4.612, -7.793], [-2.039, 1.168, -7.72], [-6.02, 1.158, -5.325], [-8.027, 4.634, -5.325], [-2.007, 1.158, -5.325], [-4.013, 4.634, -5.325], [-10.033, 1.158, -5.325], [0.0, 4.634, -5.325], [-4.013, 2.317, -4.506], [-6.02, 5.793, -4.506], [0.0, 2.317, -4.506], [-2.007, 5.793, -4.506], [-8.027, 2.317, -4.506], [-10.033, 5.793, -4.506], [-4.013, 2.317, -2.048], [-6.02, 5.793, -2.048], [0.0, 2.317, -2.048], [-2.007, 5.793, -2.048], [-8.027, 2.317, -2.048], [-10.033, 5.793, -2.048], [-2.007, 3.476, -1.229], [-4.013, 6.951, -1.229], [-10.033, 3.476, -1.229], [0.0, 6.951, -1.229], [-6.02, 3.476, -1.229], [-8.027, 6.951, -1.229], [-2.007, 3.476, 1.229], [-4.013, 6.951, 1.229], [-10.033, 3.476, 1.229], [0.0, 6.951, 1.229], [-6.02, 3.476, 1.229], [-8.027, 6.951, 1.229], [0.0, 4.634, 2.048], [-2.007, 1.158, 2.048], [-8.027, 4.634, 2.048], [-10.033, 1.158, 2.048], [-4.013, 4.634, 2.048], [-6.02, 1.158, 2.048], [0.0, 4.634, 4.506], [-2.007, 1.158, 4.506], [-8.027, 4.634, 4.506], [-10.033, 1.158, 4.506], [-4.013, 4.634, 4.506], [-6.02, 1.158, 4.506], [-10.033, 5.793, 5.325], [0.0, 2.317, 5.325], [-6.02, 5.793, 5.325], [-8.027, 2.317, 5.325], [-2.007, 5.793, 5.325], [-4.013, 2.317, 5.325], [-0.047, 2.366, 7.745], [-1.997, 5.766, 7.763], [-3.986, 2.301, 7.799], [-6.059, 5.743, 7.814], [-8.069, 2.322, 7.816], [-10.117, 5.856, 7.829], [-4.016, 6.878, 8.576], [-10.1, 3.529, 8.623], [-8.071, -0.013, 8.634], [-6.021, 3.389, 8.64], [-2.01, 3.464, 8.712], [-0.101, 0.127, 8.715], [-3.486, 5.914, 10.785], [-5.688, 2.812, 11.002], [-0.62, 1.1, 11.068], [-7.96, 6.85, 11.078], [-10.297, 3.805, 11.082], [-1.649, 4.22, 11.17], [-2.671, 2.22, 12.159], [-11.825, 5.488, 12.183], [-9.742, 1.198, 12.211], [-7.378, 4.0, 12.243], [-5.0, 6.722, 12.388], [-4.496, 4.152, 12.899], [-6.939, 1.38, 12.928], [-11.802, 2.744, 12.924], [-9.337, 5.532, 12.93], [-2.101, 6.818, 12.959], [-1.824, 4.334, 13.897], [-9.018, 2.968, 13.943], [-6.67, 5.739, 13.983], [-11.415, 0.227, 13.977], [-4.268, 1.593, 13.998], [-6.319, 3.197, 14.79], [-1.514, 1.75, 14.774], [-8.716, 0.412, 14.8], [-11.076, 4.572, 14.789], [-3.941, 5.969, 14.815], [-1.219, 6.184, 15.692], [-3.624, 3.429, 15.714], [-6.05, 0.643, 15.747], [-10.85, 2.046, 15.735], [-8.451, 4.812, 15.749], [-0.918, 3.655, 16.512], [-8.136, 2.278, 16.586], [-10.545, 6.449, 16.573], [-3.317, 0.885, 16.576], [-5.73, 5.052, 16.592], [-0.611, 1.124, 17.463], [-7.838, 6.691, 17.489], [-10.248, 3.91, 17.484], [-3.01, 5.299, 17.476], [-5.421, 2.521, 17.481], [-9.94, 1.35, 18.376], [-5.119, -0.036, 18.38], [-7.529, 4.131, 18.384], [-0.312, 5.509, 18.356], [-2.704, 2.746, 18.366], [-12.061, 2.966, 19.261], [-7.238, 1.585, 19.27], [-9.653, 5.753, 19.267], [-2.423, 0.194, 19.26], [-4.829, 4.366, 19.268], [-2.12, 4.612, 20.145], [-9.348, 3.219, 20.147], [-11.758, 0.433, 20.138], [-4.523, 1.836, 20.149], [-6.935, 6.002, 20.151], [-1.82, 2.075, 21.023], [-9.045, 0.682, 21.025], [-11.456, 4.849, 21.021], [-4.224, 6.251, 21.028], [-6.634, 3.466, 21.032], [-11.162, 2.297, 21.922], [-6.342, 0.921, 21.926], [-8.751, 5.083, 21.924], [-1.527, 6.476, 21.926], [-3.934, 3.707, 21.93], [-1.233, 3.921, 22.812], [-8.456, 2.524, 22.816], [-10.864, 6.694, 22.809], [-3.633, 1.149, 22.816], [-6.04, 5.314, 22.819], [-3.328, 5.573, 23.739], [-10.559, 4.161, 23.712], [-0.931, 1.384, 23.718], [-5.736, 2.782, 23.726], [-8.148, -0.008, 23.714]]}, "structure_relaxed_in_r2scan": {"lattice_angstrom": [[0.0, 6.951, 0.0], [-12.04, 0.0, 0.0], [2.044, -1.954, 40.42]], "species": ["Al", "Al", "Al", "Al", "Al", "Al", "Al", "Al", "Al", "Al", "Al", "Al", "Al", "Al", "Al", "Ti", "Ti", "Ti", "Ti", "Ti", "Ge", "Ge", "Ge", "Ge", "Ge", "Ge", "Ge", "Ge", "Ge", "Al", "Ge", "Ge", "Ge", "Ge", "Ge", "Ge", "Ge", "Ge", "Ge", "Ge", "Ge", "Ge", "Ge", "Ge", "Ge", "Ge", "Ge", "Ge", "Ge", "Ge", "Ge", "Ge", "Ge", "Ge", "Ge", "Ge", "Ge", "Ge", "Ge", "Ge", "Ge", "Ge", "Ge", "Ge", "Ge", "Ge", "Ge", "Ge", "Ge", "Ge", "Ge", "Ge", "Ge", "Ge", "Ge", "Ge", "Ge", "Ge", "Ge", "Ge", "Ge", "Ge", "Ge", "Ge", "Ge", "Ge", "Ge", "Ge", "Ge", "Ge", "Ge", "Ge", "Ge", "Ge", "Ge", "Ge", "Ge", "Ge", "Ge", "Ge", "Ge", "Ge", "Ge", "Ge", "Ge", "Ge", "Ge", "Ge", "Ti", "Ge", "Ge", "Ge", "Ge", "Ge", "Ti", "Ti", "Ti", "Ti", "Ti", "Ge", "Al", "Al", "Al", "Al", "Al", "Al", "Al", "Al", "Al", "Al", "Al", "Al", "Al", "Al", "Ti", "Ti", "Ti", "Ti", "Ti", "Al", "Al", "Al", "Al", "Al", "Al", "Al", "Al", "Al", "Al", "Al", "Al", "Al", "Al", "Al", "Ti", "Ti", "Ti", "Ti", "Ti", "Al", "Al", "Al", "Al", "Al", "Al", "Al", "Al", "Al", "Al", "Al", "Al", "Al", "Al", "Al", "Ti", "Ti", "Ti", "Ti", "Ti"], "cartesian_positions_angstrom": [[-7.478, 2.211, -15.834], [-5.087, 4.99, -15.833], [-9.888, 6.369, -15.841], [-2.678, 0.807, -15.832], [-0.276, 3.581, -15.83], [-2.447, 5.228, -14.896], [-12.051, 1.055, -14.875], [-7.233, 6.642, -14.86], [-9.629, 3.844, -14.87], [-4.836, 2.493, -14.853], [-4.518, 6.841, -14.038], [-9.29, 1.286, -14.072], [-11.688, 5.426, -14.059], [-2.111, 2.65, -14.048], [-6.907, 4.069, -14.017], [-1.782, 0.129, -12.966], [-11.407, 2.852, -12.967], [-8.97, 5.625, -12.941], [-6.578, 1.513, -12.926], [-4.127, 4.338, -12.862], [-1.405, 4.57, -12.463], [-10.943, 0.301, -12.424], [-3.956, 1.702, -12.272], [-8.616, 3.019, -12.345], [-6.239, 5.865, -12.302], [-5.758, 3.241, -11.111], [-8.004, 0.201, -11.081], [-3.54, 6.317, -11.078], [-10.295, 4.208, -11.034], [-1.909, 2.709, -11.004], [-0.625, 0.488, -10.754], [-10.034, 3.563, -8.669], [-7.993, 0.024, -8.638], [-5.985, 3.458, -8.646], [-3.968, 6.887, -8.648], [-2.026, 3.428, -8.627], [-12.052, 0.044, -8.461], [-9.996, 1.216, -7.82], [-5.981, 1.138, -7.814], [-8.007, 4.643, -7.819], [-3.996, 4.594, -7.775], [-0.026, 4.606, -7.786], [-2.038, 1.16, -7.709], [-6.02, 1.158, -5.325], [-8.027, 4.634, -5.325], [-2.007, 1.158, -5.325], [-4.013, 4.634, -5.325], [-10.033, 1.158, -5.325], [0.0, 4.634, -5.325], [-4.013, 2.317, -4.506], [-6.02, 5.793, -4.506], [0.0, 2.317, -4.506], [-2.007, 5.793, -4.506], [-8.027, 2.317, -4.506], [-10.033, 5.793, -4.506], [-4.013, 2.317, -2.048], [-6.02, 5.793, -2.048], [0.0, 2.317, -2.048], [-2.007, 5.793, -2.048], [-8.027, 2.317, -2.048], [-10.033, 5.793, -2.048], [-2.007, 3.476, -1.229], [-4.013, 6.951, -1.229], [-10.033, 3.476, -1.229], [0.0, 6.951, -1.229], [-6.02, 3.476, -1.229], [-8.027, 6.951, -1.229], [-2.007, 3.476, 1.229], [-4.013, 6.951, 1.229], [-10.033, 3.476, 1.229], [0.0, 6.951, 1.229], [-6.02, 3.476, 1.229], [-8.027, 6.951, 1.229], [0.0, 4.634, 2.048], [-2.007, 1.158, 2.048], [-8.027, 4.634, 2.048], [-10.033, 1.158, 2.048], [-4.013, 4.634, 2.048], [-6.02, 1.158, 2.048], [0.0, 4.634, 4.506], [-2.007, 1.158, 4.506], [-8.027, 4.634, 4.506], [-10.033, 1.158, 4.506], [-4.013, 4.634, 4.506], [-6.02, 1.158, 4.506], [-10.033, 5.793, 5.325], [0.0, 2.317, 5.325], [-6.02, 5.793, 5.325], [-8.027, 2.317, 5.325], [-2.007, 5.793, 5.325], [-4.013, 2.317, 5.325], [-0.038, 2.391, 7.726], [-1.997, 5.78, 7.747], [-3.98, 2.299, 7.792], [-6.039, 5.751, 7.81], [-8.056, 2.329, 7.81], [-10.108, 5.864, 7.825], [-4.005, 6.877, 8.581], [-10.091, 3.532, 8.598], [-8.056, -0.01, 8.592], [-6.007, 3.392, 8.613], [-2.005, 3.47, 8.666], [-0.094, 0.141, 8.654], [-3.476, 5.88, 10.77], [-5.722, 2.746, 10.965], [-0.579, 1.127, 10.999], [-7.942, 6.869, 11.026], [-10.345, 3.809, 11.046], [-1.656, 4.19, 11.115], [-2.643, 2.233, 12.159], [-11.86, 5.486, 12.186], [-9.712, 1.18, 12.24], [-7.353, 4.002, 12.254], [-4.99, 6.722, 12.385], [-4.512, 4.154, 12.84], [-6.964, 1.378, 12.902], [-11.808, 2.718, 12.912], [-9.342, 5.508, 12.912], [-2.09, 6.816, 12.95], [-1.818, 4.327, 13.921], [-8.999, 2.948, 13.967], [-6.65, 5.712, 14.003], [-11.4, 0.194, 13.988], [-4.229, 1.577, 14.0], [-6.296, 3.17, 14.789], [-1.49, 1.728, 14.79], [-8.704, 0.381, 14.808], [-11.049, 4.548, 14.806], [-3.937, 5.956, 14.82], [-1.218, 6.185, 15.707], [-3.632, 3.423, 15.731], [-6.044, 0.637, 15.772], [-10.844, 2.035, 15.748], [-8.444, 4.803, 15.775], [-0.923, 3.658, 16.516], [-8.138, 2.276, 16.592], [-10.55, 6.445, 16.578], [-3.32, 0.888, 16.575], [-5.744, 5.046, 16.594], [-0.608, 1.124, 17.486], [-7.836, 6.692, 17.506], [-10.242, 3.908, 17.506], [-3.012, 5.3, 17.487], [-5.424, 2.519, 17.503], [-9.945, 1.351, 18.385], [-5.122, -0.036, 18.387], [-7.536, 4.134, 18.396], [-0.318, 5.509, 18.361], [-2.705, 2.747, 18.368], [-12.068, 2.972, 19.276], [-7.245, 1.59, 19.282], [-9.663, 5.756, 19.28], [-2.431, 0.198, 19.267], [-4.838, 4.372, 19.276], [-2.127, 4.613, 20.16], [-9.356, 3.216, 20.171], [-11.762, 0.433, 20.158], [-4.526, 1.838, 20.164], [-6.942, 6.002, 20.174], [-1.821, 2.075, 21.047], [-9.047, 0.68, 21.057], [-11.459, 4.851, 21.048], [-4.223, 6.25, 21.054], [-6.634, 3.465, 21.062], [-11.174, 2.306, 21.95], [-6.348, 0.922, 21.954], [-8.764, 5.087, 21.953], [-1.538, 6.482, 21.949], [-3.938, 3.709, 21.954], [-1.244, 3.924, 22.833], [-8.464, 2.529, 22.839], [-10.876, 6.698, 22.831], [-3.642, 1.148, 22.84], [-6.047, 5.319, 22.842], [-3.335, 5.572, 23.775], [-10.567, 4.162, 23.77], [-0.938, 1.383, 23.76], [-5.737, 2.785, 23.763], [-8.154, 0.0, 23.759]]}}, {"contact_face": "(101)", "contact_strains_percent": [6.6, -2.6], "area_angstrom2": 111.6, "formula": "Al72Ge124Ti30", "electron_barrier_eV": 0.48, "hole_barrier_eV": 0.18, "interface_energy_J_per_m2": 0.93, "k_mesh": [4, 4, 1], "largest_force_eV_per_angstrom": 0.115, "relaxation_settled": true, "thickest_mixed_layer_angstrom": 0.0, "contact_atoms": 102, "contact_atoms_over_3.6_angstrom_from_the_semiconductors": 68, "structure_from_the_learned_potential": {"lattice_angstrom": [[-2.007, 10.427, 0.0], [-10.033, -3.476, 0.0], [1.224, 2.237, 40.092]], "species": ["Al", "Al", "Al", "Al", "Al", "Al", "Al", "Al", "Al", "Al", "Al", "Al", "Al", "Al", "Al", "Al", "Al", "Al", "Ti", "Ti", "Ti", "Ti", "Ti", "Ti", "Ge", "Ge", "Ge", "Ge", "Ge", "Ge", "Ge", "Ge", "Ge", "Ge", "Ge", "Ge", "Ge", "Ge", "Ge", "Ge", "Ge", "Ge", "Ge", "Ge", "Ge", "Ge", "Ge", "Ge", "Ge", "Ge", "Ge", "Ge", "Ge", "Ge", "Ge", "Ge", "Ge", "Ge", "Ge", "Ge", "Ge", "Ge", "Ge", "Ge", "Ge", "Ge", "Ge", "Ge", "Ge", "Ge", "Ge", "Ge", "Ge", "Ge", "Ge", "Ge", "Ge", "Ge", "Ge", "Ge", "Ge", "Ge", "Ge", "Ge", "Ge", "Ge", "Ge", "Ge", "Ge", "Ge", "Ge", "Ge", "Ge", "Ge", "Ge", "Ge", "Ge", "Ge", "Ge", "Ge", "Ge", "Ge", "Ge", "Ge", "Ge", "Ge", "Ge", "Ge", "Ge", "Ge", "Ge", "Ge", "Ge", "Ge", "Ge", "Ge", "Ge", "Ge", "Ge", "Ge", "Ge", "Ge", "Ge", "Ge", "Ge", "Ge", "Ge", "Ge", "Ge", "Ge", "Ge", "Ge", "Ge", "Ge", "Ge", "Ge", "Ge", "Ge", "Ge", "Ge", "Ge", "Ge", "Ge", "Ge", "Ge", "Ge", "Ge", "Ge", "Ti", "Ti", "Ti", "Ti", "Ti", "Ti", "Al", "Al", "Al", "Al", "Al", "Al", "Al", "Al", "Al", "Al", "Al", "Al", "Al", "Al", "Al", "Al", "Al", "Al", "Ti", "Ti", "Ti", "Ti", "Ti", "Ti", "Al", "Al", "Al", "Al", "Al", "Al", "Al", "Al", "Al", "Al", "Al", "Al", "Al", "Al", "Al", "Al", "Al", "Al", "Ti", "Ti", "Ti", "Ti", "Ti", "Ti", "Al", "Al", "Al", "Al", "Al", "Al", "Al", "Al", "Al", "Al", "Al", "Al", "Al", "Al", "Al", "Al", "Al", "Al", "Ti", "Ti", "Ti", "Ti", "Ti", "Ti"], "cartesian_positions_angstrom": [[-4.545, 2.72, -15.738], [-7.211, -1.88, -15.706], [-1.88, 7.321, -15.68], [-8.289, 3.291, -15.684], [-5.583, 7.893, -15.678], [-0.87, 2.108, -15.665], [-4.984, -0.184, -14.86], [-8.77, 0.409, -14.848], [-3.346, 9.654, -14.78], [-2.378, 4.393, -14.784], [-6.083, 4.985, -14.77], [-9.775, 5.556, -14.642], [-6.534, 2.186, -14.053], [-3.859, 6.72, -14.024], [-2.916, 1.622, -13.97], [-9.139, -2.417, -13.937], [-10.257, 2.691, -13.918], [-7.576, 7.449, -13.869], [-6.974, -0.503, -13.146], [-5.29, 9.082, -13.067], [-4.361, 3.908, -12.962], [-10.661, -0.146, -12.956], [-8.016, 4.37, -12.869], [-1.875, 8.374, -12.862], [-8.408, 1.761, -12.318], [-4.94, 1.103, -12.308], [-5.781, 6.295, -12.249], [-2.163, 5.705, -12.237], [-1.257, 0.599, -12.241], [-9.528, 7.862, -11.814], [-6.138, 3.576, -11.164], [-2.479, 3.475, -11.155], [-3.924, 7.746, -11.135], [-10.015, 4.213, -11.11], [-8.759, -0.323, -11.062], [-7.99, 6.152, -10.903], [-11.432, 6.556, -10.882], [-3.372, -0.203, -10.842], [-3.984, 7.016, -8.71], [-2.078, 3.515, -8.711], [-10.051, 3.504, -8.708], [-8.102, -0.022, -8.69], [-6.051, 3.492, -8.689], [-7.974, 6.868, -8.539], [-11.986, 6.93, -8.532], [-3.963, 0.007, -8.512], [-6.056, 1.165, -7.863], [-10.082, 1.174, -7.839], [-4.05, 4.669, -7.831], [-1.969, 1.219, -7.782], [-5.976, 8.095, -7.776], [-7.981, -2.316, -7.775], [-1.992, 8.091, -7.756], [-8.046, 4.564, -7.744], [-8.027, -2.317, -5.325], [-10.033, 1.158, -5.325], [-6.02, 8.11, -5.325], [-6.02, 1.158, -5.325], [-8.027, 4.634, -5.325], [-2.007, 8.11, -5.325], [-2.007, 1.158, -5.325], [-4.013, 4.634, -5.325], [-6.02, -1.158, -4.506], [-8.027, 2.317, -4.506], [-4.013, 9.268, -4.506], [-4.013, 2.317, -4.506], [-6.02, 5.793, -4.506], [-10.033, 5.793, -4.506], [-10.033, -1.158, -4.506], [-2.007, 5.793, -4.506], [-6.02, -1.158, -2.048], [-8.027, 2.317, -2.048], [-4.013, 9.268, -2.048], [-4.013, 2.317, -2.048], [-6.02, 5.793, -2.048], [-10.033, 5.793, -2.048], [-10.033, -1.158, -2.048], [-2.007, 5.793, -2.048], [-4.013, 0.0, -1.229], [-6.02, 3.476, -1.229], [-2.007, 10.427, -1.229], [-2.007, 3.476, -1.229], [-4.013, 6.951, -1.229], [-8.027, 6.951, -1.229], [-8.027, 0.0, -1.229], [-10.033, 3.476, -1.229], [-4.013, 0.0, 1.229], [-6.02, 3.476, 1.229], [-2.007, 10.427, 1.229], [-2.007, 3.476, 1.229], [-4.013, 6.951, 1.229], [-8.027, 6.951, 1.229], [-8.027, 0.0, 1.229], [-10.033, 3.476, 1.229], [-2.007, 1.158, 2.048], [-4.013, 4.634, 2.048], [-8.027, -2.317, 2.048], [-10.033, 1.158, 2.048], [-2.007, 8.11, 2.048], [-6.02, 8.11, 2.048], [-6.02, 1.158, 2.048], [-8.027, 4.634, 2.048], [-2.007, 1.158, 4.506], [-4.013, 4.634, 4.506], [-8.027, -2.317, 4.506], [-10.033, 1.158, 4.506], [-2.007, 8.11, 4.506], [-6.02, 8.11, 4.506], [-6.02, 1.158, 4.506], [-8.027, 4.634, 4.506], [-10.033, -1.158, 5.325], [-2.007, 5.793, 5.325], [-6.02, -1.158, 5.325], [-8.027, 2.317, 5.325], [-10.033, 5.793, 5.325], [-4.013, 9.268, 5.325], [-4.013, 2.317, 5.325], [-6.02, 5.793, 5.325], [-10.012, -1.084, 7.745], [-6.035, -1.138, 7.757], [-10.075, 5.79, 7.774], [-4.056, 9.284, 7.775], [-6.056, 5.732, 7.781], [-3.975, 2.289, 7.831], [-7.977, 2.307, 7.838], [-1.969, 5.789, 7.859], [-4.061, 6.944, 8.509], [-8.078, 6.972, 8.531], [-0.051, 0.083, 8.534], [-1.974, 3.466, 8.69], [-9.958, 3.498, 8.689], [-8.009, -0.024, 8.707], [-5.948, 3.437, 8.712], [-4.041, -0.061, 8.707], [-4.662, 7.154, 10.838], [-8.646, 7.352, 10.878], [-10.07, -2.663, 10.891], [-9.31, 3.809, 11.061], [-8.044, -0.73, 11.109], [-4.092, -0.787, 11.127], [-5.555, 3.482, 11.155], [-1.889, 3.423, 11.166], [-10.551, 6.051, 11.821], [-6.778, 6.362, 12.244], [-5.87, 1.249, 12.242], [-2.248, 0.655, 12.25], [-3.085, 5.845, 12.3], [-9.66, 1.716, 12.315], [-6.145, -1.427, 12.859], [-10.05, -0.901, 12.863], [-7.403, 3.616, 12.952], [-3.666, 3.036, 12.958], [-4.746, 8.291, 13.064], [-11.089, 3.975, 13.139], [-2.465, 9.932, 13.864], [-7.808, 0.788, 13.915], [-8.923, 5.897, 13.935], [-5.113, 5.331, 13.963], [-4.171, 0.234, 14.022], [-1.496, 4.768, 14.055], [-8.285, -2.085, 14.643], [-1.945, 1.967, 14.776], [-5.649, 2.56, 14.788], [-6.686, 7.722, 14.788], [-9.293, 3.068, 14.851], [-3.042, 7.133, 14.862], [-7.16, 4.846, 15.66], [-4.454, 9.488, 15.674], [-6.15, -0.367, 15.676], [-9.774, 0.185, 15.682], [-10.854, 5.359, 15.702], [-3.487, 4.233, 15.736], [-7.609, 1.932, 16.544], [-8.664, 7.152, 16.481], [-1.284, 5.984, 16.545], [-0.237, 0.783, 16.459], [-5.001, 6.565, 16.545], [-3.948, 1.381, 16.532], [-5.474, 3.683, 17.44], [-4.442, -1.53, 17.422], [-9.121, 4.246, 17.44], [-8.11, -0.98, 17.4], [-2.796, 8.302, 17.45], [-1.746, 3.092, 17.419], [-6.969, 6.029, 18.299], [-5.924, 0.81, 18.301], [-10.623, 6.6, 18.281], [-9.602, 1.384, 18.296], [-2.231, 0.242, 18.28], [-3.27, 5.45, 18.311], [-7.428, 3.151, 19.177], [-6.427, -2.061, 19.163], [-11.114, 3.728, 19.164], [-10.084, -1.485, 19.153], [-4.773, 7.781, 19.179], [-3.742, 2.579, 19.157], [-7.906, 0.243, 20.04], [-8.932, 5.459, 20.051], [-1.55, 4.295, 20.04], [-2.573, 9.51, 20.051], [-5.255, 4.884, 20.052], [-4.233, -0.331, 20.04], [-5.725, 1.985, 20.925], [-6.754, 7.198, 20.936], [-9.411, 2.562, 20.912], [-8.404, -2.653, 20.926], [-3.065, 6.608, 20.932], [-2.032, 1.407, 20.91], [-7.237, 4.321, 21.8], [-6.215, -0.894, 21.816], [-10.916, 4.896, 21.794], [-9.868, -0.324, 21.797], [-4.574, 8.94, 21.816], [-3.535, 3.731, 21.785], [-7.718, 1.467, 22.647], [-8.729, 6.69, 22.687], [-1.333, 5.505, 22.648], [-0.357, 0.291, 22.666], [-5.061, 6.094, 22.67], [-4.009, 0.886, 22.636], [-8.176, -1.448, 23.611], [-9.23, 3.772, 23.545], [-1.802, 2.614, 23.545], [-2.858, 7.799, 23.559], [-5.521, 3.196, 23.546], [-6.569, 8.397, 23.632]]}, "structure_relaxed_in_r2scan": {"lattice_angstrom": [[-2.007, 10.427, 0.0], [-10.033, -3.476, 0.0], [1.228, 2.217, 40.092]], "species": ["Al", "Al", "Al", "Al", "Al", "Al", "Al", "Al", "Al", "Al", "Al", "Al", "Al", "Al", "Al", "Al", "Al", "Al", "Ti", "Ti", "Ti", "Ti", "Ti", "Ti", "Ge", "Ge", "Ge", "Ge", "Ge", "Ge", "Ge", "Ge", "Ge", "Ge", "Ge", "Ge", "Ge", "Ge", "Ge", "Ge", "Ge", "Ge", "Ge", "Ge", "Ge", "Ge", "Ge", "Ge", "Ge", "Ge", "Ge", "Ge", "Ge", "Ge", "Ge", "Ge", "Ge", "Ge", "Ge", "Ge", "Ge", "Ge", "Ge", "Ge", "Ge", "Ge", "Ge", "Ge", "Ge", "Ge", "Ge", "Ge", "Ge", "Ge", "Ge", "Ge", "Ge", "Ge", "Ge", "Ge", "Ge", "Ge", "Ge", "Ge", "Ge", "Ge", "Ge", "Ge", "Ge", "Ge", "Ge", "Ge", "Ge", "Ge", "Ge", "Ge", "Ge", "Ge", "Ge", "Ge", "Ge", "Ge", "Ge", "Ge", "Ge", "Ge", "Ge", "Ge", "Ge", "Ge", "Ge", "Ge", "Ge", "Ge", "Ge", "Ge", "Ge", "Ge", "Ge", "Ge", "Ge", "Ge", "Ge", "Ge", "Ge", "Ge", "Ge", "Ge", "Ge", "Ge", "Ge", "Ge", "Ge", "Ge", "Ge", "Ge", "Ge", "Ge", "Ge", "Ge", "Ge", "Ge", "Ge", "Ge", "Ge", "Ge", "Ge", "Ge", "Ti", "Ti", "Ti", "Ti", "Ti", "Ti", "Al", "Al", "Al", "Al", "Al", "Al", "Al", "Al", "Al", "Al", "Al", "Al", "Al", "Al", "Al", "Al", "Al", "Al", "Ti", "Ti", "Ti", "Ti", "Ti", "Ti", "Al", "Al", "Al", "Al", "Al", "Al", "Al", "Al", "Al", "Al", "Al", "Al", "Al", "Al", "Al", "Al", "Al", "Al", "Ti", "Ti", "Ti", "Ti", "Ti", "Ti", "Al", "Al", "Al", "Al", "Al", "Al", "Al", "Al", "Al", "Al", "Al", "Al", "Al", "Al", "Al", "Al", "Al", "Al", "Ti", "Ti", "Ti", "Ti", "Ti", "Ti"], "cartesian_positions_angstrom": [[-4.548, 2.72, -15.746], [-7.206, -1.875, -15.706], [-1.888, 7.326, -15.689], [-8.28, 3.287, -15.688], [-5.578, 7.901, -15.683], [-0.864, 2.121, -15.684], [-4.988, -0.211, -14.86], [-8.777, 0.398, -14.862], [-3.336, 9.658, -14.764], [-2.388, 4.375, -14.813], [-6.096, 4.972, -14.772], [-9.785, 5.552, -14.66], [-6.52, 2.176, -14.028], [-3.874, 6.708, -14.015], [-2.91, 1.595, -13.997], [-9.126, -2.421, -13.932], [-10.268, 2.657, -13.947], [-7.584, 7.45, -13.867], [-6.986, -0.491, -13.144], [-5.294, 9.072, -13.056], [-4.339, 3.921, -12.947], [-10.653, -0.102, -12.947], [-8.063, 4.364, -12.88], [-1.845, 8.337, -12.865], [-8.431, 1.725, -12.361], [-4.904, 1.027, -12.342], [-5.804, 6.285, -12.233], [-2.175, 5.659, -12.283], [-1.252, 0.635, -12.192], [-9.518, 7.91, -11.766], [-6.095, 3.728, -11.125], [-2.48, 3.408, -11.122], [-3.918, 7.776, -11.124], [-10.001, 4.253, -11.059], [-8.815, -0.327, -11.02], [-8.03, 6.112, -10.876], [-11.416, 6.537, -10.863], [-3.318, -0.177, -10.824], [-3.994, 7.019, -8.699], [-2.076, 3.496, -8.686], [-10.052, 3.516, -8.673], [-8.102, -0.016, -8.675], [-6.046, 3.508, -8.662], [-7.987, 6.864, -8.523], [-11.995, 6.93, -8.517], [-3.974, 0.008, -8.502], [-6.057, 1.17, -7.866], [-10.083, 1.171, -7.833], [-4.039, 4.67, -7.825], [-1.977, 1.205, -7.773], [-5.989, 8.093, -7.779], [-7.991, -2.314, -7.777], [-2.001, 8.093, -7.749], [-8.045, 4.566, -7.728], [-8.027, -2.317, -5.325], [-10.033, 1.158, -5.325], [-6.02, 8.11, -5.325], [-6.02, 1.158, -5.325], [-8.027, 4.634, -5.325], [-2.007, 8.11, -5.325], [-2.007, 1.158, -5.325], [-4.013, 4.634, -5.325], [-6.02, -1.158, -4.506], [-8.027, 2.317, -4.506], [-4.013, 9.268, -4.506], [-4.013, 2.317, -4.506], [-6.02, 5.793, -4.506], [-10.033, 5.793, -4.506], [-10.033, -1.158, -4.506], [-2.007, 5.793, -4.506], [-6.02, -1.158, -2.048], [-8.027, 2.317, -2.048], [-4.013, 9.268, -2.048], [-4.013, 2.317, -2.048], [-6.02, 5.793, -2.048], [-10.033, 5.793, -2.048], [-10.033, -1.158, -2.048], [-2.007, 5.793, -2.048], [-4.013, 0.0, -1.229], [-6.02, 3.476, -1.229], [-2.007, 10.427, -1.229], [-2.007, 3.476, -1.229], [-4.013, 6.951, -1.229], [-8.027, 6.951, -1.229], [-8.027, 0.0, -1.229], [-10.033, 3.476, -1.229], [-4.013, 0.0, 1.229], [-6.02, 3.476, 1.229], [-2.007, 10.427, 1.229], [-2.007, 3.476, 1.229], [-4.013, 6.951, 1.229], [-8.027, 6.951, 1.229], [-8.027, 0.0, 1.229], [-10.033, 3.476, 1.229], [-2.007, 1.158, 2.048], [-4.013, 4.634, 2.048], [-8.027, -2.317, 2.048], [-10.033, 1.158, 2.048], [-2.007, 8.11, 2.048], [-6.02, 8.11, 2.048], [-6.02, 1.158, 2.048], [-8.027, 4.634, 2.048], [-2.007, 1.158, 4.506], [-4.013, 4.634, 4.506], [-8.027, -2.317, 4.506], [-10.033, 1.158, 4.506], [-2.007, 8.11, 4.506], [-6.02, 8.11, 4.506], [-6.02, 1.158, 4.506], [-8.027, 4.634, 4.506], [-10.033, -1.158, 5.325], [-2.007, 5.793, 5.325], [-6.02, -1.158, 5.325], [-8.027, 2.317, 5.325], [-10.033, 5.793, 5.325], [-4.013, 9.268, 5.325], [-4.013, 2.317, 5.325], [-6.02, 5.793, 5.325], [-10.015, -1.088, 7.729], [-6.025, -1.139, 7.749], [-10.069, 5.794, 7.777], [-4.045, 9.288, 7.779], [-6.049, 5.749, 7.773], [-3.988, 2.285, 7.824], [-7.976, 2.308, 7.832], [-1.969, 5.783, 7.866], [-4.052, 6.946, 8.503], [-8.071, 6.976, 8.517], [-0.04, 0.09, 8.524], [-1.982, 3.446, 8.662], [-9.957, 3.496, 8.674], [-8.008, -0.037, 8.672], [-5.951, 3.459, 8.685], [-4.032, -0.065, 8.698], [-4.72, 7.134, 10.822], [-8.654, 7.369, 10.862], [-10.028, -2.631, 10.877], [-9.244, 3.807, 11.019], [-8.057, -0.775, 11.057], [-4.108, -0.818, 11.123], [-5.549, 3.546, 11.122], [-1.94, 3.224, 11.125], [-10.548, 5.995, 11.766], [-6.778, 6.325, 12.195], [-5.852, 1.297, 12.282], [-2.223, 0.671, 12.232], [-3.123, 5.938, 12.34], [-9.629, 1.754, 12.359], [-6.182, -1.38, 12.866], [-9.999, -0.882, 12.879], [-7.41, 3.583, 12.947], [-3.691, 3.036, 12.947], [-4.737, 8.31, 13.056], [-11.074, 3.972, 13.144], [-2.449, 9.933, 13.867], [-7.793, 0.825, 13.947], [-8.938, 5.906, 13.931], [-5.117, 5.363, 13.995], [-4.153, 0.251, 14.014], [-1.509, 4.782, 14.025], [-8.277, -2.069, 14.659], [-1.932, 1.987, 14.772], [-5.641, 2.585, 14.813], [-6.698, 7.728, 14.763], [-9.284, 3.086, 14.863], [-3.039, 7.169, 14.861], [-7.165, 4.839, 15.683], [-4.456, 9.484, 15.683], [-6.139, -0.367, 15.688], [-9.782, 0.196, 15.688], [-10.855, 5.357, 15.707], [-3.481, 4.238, 15.746], [-7.612, 1.924, 16.564], [-8.662, 7.146, 16.486], [-1.287, 5.985, 16.542], [-0.243, 0.779, 16.472], [-5.0, 6.565, 16.554], [-3.936, 1.372, 16.535], [-5.467, 3.685, 17.448], [-4.439, -1.529, 17.424], [-9.125, 4.243, 17.45], [-8.107, -0.966, 17.412], [-2.789, 8.306, 17.453], [-1.741, 3.094, 17.429], [-6.968, 6.027, 18.3], [-5.916, 0.806, 18.301], [-10.62, 6.593, 18.278], [-9.606, 1.38, 18.303], [-2.232, 0.235, 18.285], [-3.27, 5.444, 18.313], [-7.429, 3.135, 19.173], [-6.431, -2.074, 19.162], [-11.119, 3.716, 19.167], [-10.082, -1.5, 19.156], [-4.774, 7.772, 19.174], [-3.739, 2.562, 19.158], [-7.902, 0.244, 20.038], [-8.932, 5.459, 20.053], [-1.55, 4.291, 20.041], [-2.567, 9.513, 20.048], [-5.251, 4.887, 20.05], [-4.234, -0.335, 20.043], [-5.715, 1.987, 20.925], [-6.753, 7.202, 20.935], [-9.405, 2.568, 20.918], [-8.396, -2.649, 20.929], [-3.062, 6.616, 20.933], [-2.026, 1.407, 20.917], [-7.228, 4.323, 21.789], [-6.214, -0.89, 21.813], [-10.918, 4.897, 21.791], [-9.866, -0.323, 21.791], [-4.568, 8.944, 21.806], [-3.531, 3.735, 21.778], [-7.709, 1.46, 22.642], [-8.727, 6.668, 22.679], [-1.335, 5.493, 22.643], [-0.355, 0.28, 22.668], [-5.06, 6.084, 22.662], [-4.012, 0.872, 22.638], [-8.171, -1.444, 23.605], [-9.222, 3.776, 23.528], [-1.801, 2.613, 23.537], [-2.865, 7.804, 23.556], [-5.514, 3.192, 23.55], [-6.558, 8.398, 23.619]]}}, {"contact_face": "(101)", "contact_strains_percent": [-0.5, -6.2], "area_angstrom2": 83.7, "formula": "Al49Ge83Ti21", "electron_barrier_eV": 0.63, "hole_barrier_eV": 0.02, "interface_energy_J_per_m2": 0.89, "rough_electron_barriers_at_the_semiconductors_upper_and_lower_faces_from_the_field_in_its_middle_eV": [0.69, 0.58], "depth_of_the_deepest_atom_whose_bonding_differs_from_the_bulks_angstrom": 4.2, "k_mesh": [4, 2, 1], "largest_force_eV_per_angstrom": 0.047, "relaxation_settled": true, "thickest_mixed_layer_angstrom": 0.9, "contact_atoms": 70, "contact_atoms_over_3.6_angstrom_from_the_semiconductors": 39, "structure_from_the_learned_potential": {"lattice_angstrom": [[0.0, 6.951, 0.0], [-12.04, 0.0, 0.0], [2.689, 2.647, 35.183]], "species": ["Al", "Al", "Al", "Al", "Al", "Al", "Al", "Al", "Al", "Al", "Al", "Al", "Al", "Al", "Al", "Ti", "Ti", "Ti", "Ti", "Ti", "Ge", "Ge", "Ge", "Ge", "Ge", "Ti", "Ge", "Ge", "Ge", "Ge", "Ge", "Ge", "Ge", "Ge", "Ge", "Ge", "Ge", "Ge", "Ge", "Ge", "Ge", "Ge", "Ge", "Ge", "Ge", "Ge", "Ge", "Ge", "Ge", "Ge", "Ge", "Ge", "Ge", "Ge", "Ge", "Ge", "Ge", "Ge", "Ge", "Ge", "Ge", "Ge", "Ge", "Ge", "Ge", "Ge", "Ge", "Ge", "Ge", "Ge", "Ge", "Ge", "Ge", "Ge", "Ge", "Ge", "Ge", "Ge", "Ge", "Ge", "Ge", "Ge", "Ge", "Ge", "Ge", "Ge", "Ge", "Ge", "Ge", "Ge", "Ge", "Ge", "Ge", "Ge", "Ge", "Ge", "Ge", "Ge", "Ge", "Ge", "Ge", "Ge", "Ge", "Al", "Al", "Al", "Al", "Ge", "Ti", "Ti", "Ti", "Ti", "Ti", "Al", "Al", "Al", "Al", "Al", "Al", "Al", "Al", "Al", "Al", "Al", "Al", "Al", "Al", "Al", "Ti", "Ti", "Ti", "Ti", "Ti", "Al", "Al", "Al", "Al", "Al", "Al", "Al", "Al", "Al", "Al", "Al", "Al", "Al", "Al", "Al", "Ti", "Ti", "Ti", "Ti", "Ti"], "cartesian_positions_angstrom": [[-8.604, 1.69, -14.413], [-11.02, 5.869, -14.43], [-3.806, 0.232, -14.385], [-1.409, 3.041, -14.401], [-6.212, 4.426, -14.377], [-1.676, 5.569, -13.524], [-11.286, 1.453, -13.525], [-4.075, 2.748, -13.468], [-8.892, 4.214, -13.497], [-6.452, 6.957, -13.461], [-11.611, 4.023, -12.692], [-9.213, 6.843, -12.637], [-2.015, 1.179, -12.584], [-6.836, 2.606, -12.548], [-4.404, 5.356, -12.538], [-11.893, 6.602, -11.705], [-2.31, 3.694, -11.631], [-7.16, 5.142, -11.62], [-9.576, 2.432, -11.572], [-4.68, 0.91, -11.517], [-2.48, 6.179, -10.987], [-9.76, 5.017, -10.982], [-7.488, 0.73, -10.945], [-0.166, 2.081, -10.966], [-5.062, 3.465, -10.928], [-0.12, 4.502, -10.094], [-0.041, 6.999, -8.906], [-4.012, 6.99, -8.835], [-2.193, 3.412, -8.797], [-9.985, 3.359, -8.768], [-5.978, 3.547, -8.594], [-7.984, 6.977, -8.604], [-8.059, 4.623, -7.827], [-2.04, 1.142, -7.824], [-10.077, 1.077, -7.814], [-5.969, 1.198, -7.787], [-4.008, 4.731, -7.773], [-0.051, 4.567, -7.696], [-6.02, 1.158, -5.325], [-8.027, 4.634, -5.325], [-2.007, 1.158, -5.325], [-4.013, 4.634, -5.325], [-10.033, 1.158, -5.325], [0.0, 4.634, -5.325], [-4.013, 2.317, -4.506], [-6.02, 5.793, -4.506], [0.0, 2.317, -4.506], [-2.007, 5.793, -4.506], [-8.027, 2.317, -4.506], [-10.033, 5.793, -4.506], [-4.013, 2.317, -2.048], [-6.02, 5.793, -2.048], [0.0, 2.317, -2.048], [-2.007, 5.793, -2.048], [-8.027, 2.317, -2.048], [-10.033, 5.793, -2.048], [-2.007, 3.476, -1.229], [-4.013, 6.951, -1.229], [-10.033, 3.476, -1.229], [0.0, 6.951, -1.229], [-6.02, 3.476, -1.229], [-8.027, 6.951, -1.229], [-2.007, 3.476, 1.229], [-4.013, 6.951, 1.229], [-10.033, 3.476, 1.229], [0.0, 6.951, 1.229], [-6.02, 3.476, 1.229], [-8.027, 6.951, 1.229], [0.0, 4.634, 2.048], [-2.007, 1.158, 2.048], [-8.027, 4.634, 2.048], [-10.033, 1.158, 2.048], [-4.013, 4.634, 2.048], [-6.02, 1.158, 2.048], [0.0, 4.634, 4.506], [-2.007, 1.158, 4.506], [-8.027, 4.634, 4.506], [-10.033, 1.158, 4.506], [-4.013, 4.634, 4.506], [-6.02, 1.158, 4.506], [-10.033, 5.793, 5.325], [0.0, 2.317, 5.325], [-6.02, 5.793, 5.325], [-8.027, 2.317, 5.325], [-2.007, 5.793, 5.325], [-4.013, 2.317, 5.325], [-4.069, 2.38, 7.736], [-2.056, 5.843, 7.775], [-0.047, 2.32, 7.784], [-5.988, 5.718, 7.78], [-10.049, 5.741, 7.799], [-7.949, 2.282, 7.895], [-2.076, 3.534, 8.573], [-12.067, 6.942, 8.588], [-4.076, 0.101, 8.599], [-10.049, 3.39, 8.611], [-7.998, 6.822, 8.632], [-5.948, 3.483, 8.89], [-4.62, 0.89, 10.895], [-2.47, 3.91, 10.977], [-7.724, 5.969, 10.996], [-0.074, 6.872, 11.037], [-10.225, 3.075, 11.076], [-5.24, 3.731, 11.487], [-2.744, 6.51, 11.849], [-0.555, 2.389, 11.928], [-10.126, 5.409, 11.962], [-7.685, 1.264, 12.07], [-8.024, 3.717, 12.674], [-0.749, 4.986, 12.742], [-5.684, 6.396, 12.737], [-3.215, 2.158, 12.728], [-10.353, 0.961, 12.752], [-3.586, 4.73, 13.616], [-5.858, 2.081, 13.638], [-1.125, 0.584, 13.719], [-10.755, 3.438, 13.752], [-8.35, 6.24, 13.769], [-11.045, 5.995, 14.567], [-3.831, 0.353, 14.541], [-1.438, 3.15, 14.554], [-6.268, 4.596, 14.561], [-8.626, 1.864, 14.603], [-4.11, 2.945, 15.465], [-1.744, 5.692, 15.461], [-8.949, 4.376, 15.503], [-6.509, 0.226, 15.467], [-11.35, 1.571, 15.488], [-2.031, 1.297, 16.359], [-11.662, 4.105, 16.362], [-6.819, 2.747, 16.358], [-4.439, 5.486, 16.351], [-9.241, 6.913, 16.37], [-2.329, 3.839, 17.244], [-11.974, 6.629, 17.239], [-7.129, 5.284, 17.229], [-4.723, 1.082, 17.236], [-9.551, 2.488, 17.252], [-5.01, 3.637, 18.139], [-2.625, 6.386, 18.142], [-9.848, 5.033, 18.14], [-7.418, 0.879, 18.132], [-0.216, 2.22, 18.139], [-2.918, 2.002, 19.044], [-0.521, 4.774, 19.041], [-7.719, 3.437, 19.012], [-5.315, 6.205, 19.027], [-10.149, 0.627, 19.023], [-0.834, 0.351, 19.942], [-10.445, 3.163, 19.92], [-5.611, 1.794, 19.934], [-3.222, 4.54, 19.958], [-8.027, 5.971, 19.909]]}, "structure_relaxed_in_r2scan": {"lattice_angstrom": [[0.0, 6.951, 0.0], [-12.04, 0.0, 0.0], [2.745, 2.596, 35.231]], "species": ["Al", "Al", "Al", "Al", "Al", "Al", "Al", "Al", "Al", "Al", "Al", "Al", "Al", "Al", "Al", "Ti", "Ti", "Ti", "Ti", "Ti", "Ge", "Ge", "Ge", "Ge", "Ge", "Ti", "Ge", "Ge", "Ge", "Ge", "Ge", "Ge", "Ge", "Ge", "Ge", "Ge", "Ge", "Ge", "Ge", "Ge", "Ge", "Ge", "Ge", "Ge", "Ge", "Ge", "Ge", "Ge", "Ge", "Ge", "Ge", "Ge", "Ge", "Ge", "Ge", "Ge", "Ge", "Ge", "Ge", "Ge", "Ge", "Ge", "Ge", "Ge", "Ge", "Ge", "Ge", "Ge", "Ge", "Ge", "Ge", "Ge", "Ge", "Ge", "Ge", "Ge", "Ge", "Ge", "Ge", "Ge", "Ge", "Ge", "Ge", "Ge", "Ge", "Ge", "Ge", "Ge", "Ge", "Ge", "Ge", "Ge", "Ge", "Ge", "Ge", "Ge", "Ge", "Ge", "Ge", "Ge", "Ge", "Ge", "Ge", "Al", "Al", "Al", "Al", "Ge", "Ti", "Ti", "Ti", "Ti", "Ti", "Al", "Al", "Al", "Al", "Al", "Al", "Al", "Al", "Al", "Al", "Al", "Al", "Al", "Al", "Al", "Ti", "Ti", "Ti", "Ti", "Ti", "Al", "Al", "Al", "Al", "Al", "Al", "Al", "Al", "Al", "Al", "Al", "Al", "Al", "Al", "Al", "Ti", "Ti", "Ti", "Ti", "Ti"], "cartesian_positions_angstrom": [[-8.626, 1.721, -14.446], [-11.042, 5.896, -14.451], [-3.829, 0.266, -14.426], [-1.433, 3.069, -14.421], [-6.244, 4.457, -14.41], [-1.691, 5.592, -13.551], [-11.293, 1.463, -13.53], [-4.076, 2.77, -13.48], [-8.91, 4.235, -13.526], [-6.473, 6.983, -13.48], [-11.627, 4.038, -12.715], [-9.213, 6.872, -12.668], [-2.023, 1.214, -12.616], [-6.838, 2.626, -12.58], [-4.418, 5.37, -12.592], [-11.954, 6.609, -11.701], [-2.316, 3.747, -11.626], [-7.204, 5.186, -11.66], [-9.61, 2.477, -11.558], [-4.715, 0.932, -11.508], [-2.527, 6.234, -11.013], [-9.757, 5.062, -11.002], [-7.526, 0.804, -10.911], [-0.167, 2.109, -10.997], [-5.074, 3.522, -10.932], [-0.058, 4.482, -10.112], [-0.034, 6.951, -8.892], [-4.023, 6.973, -8.819], [-2.154, 3.405, -8.814], [-9.977, 3.318, -8.77], [-5.955, 3.505, -8.576], [-8.0, 6.935, -8.58], [-8.05, 4.575, -7.832], [-2.029, 1.121, -7.829], [-10.086, 1.048, -7.801], [-5.982, 1.152, -7.778], [-3.982, 4.708, -7.774], [-0.027, 4.525, -7.696], [-6.02, 1.158, -5.325], [-8.027, 4.634, -5.325], [-2.007, 1.158, -5.325], [-4.013, 4.634, -5.325], [-10.033, 1.158, -5.325], [0.0, 4.634, -5.325], [-4.013, 2.317, -4.506], [-6.02, 5.793, -4.506], [0.0, 2.317, -4.506], [-2.007, 5.793, -4.506], [-8.027, 2.317, -4.506], [-10.033, 5.793, -4.506], [-4.013, 2.317, -2.048], [-6.02, 5.793, -2.048], [0.0, 2.317, -2.048], [-2.007, 5.793, -2.048], [-8.027, 2.317, -2.048], [-10.033, 5.793, -2.048], [-2.007, 3.476, -1.229], [-4.013, 6.951, -1.229], [-10.033, 3.476, -1.229], [0.0, 6.951, -1.229], [-6.02, 3.476, -1.229], [-8.027, 6.951, -1.229], [-2.007, 3.476, 1.229], [-4.013, 6.951, 1.229], [-10.033, 3.476, 1.229], [0.0, 6.951, 1.229], [-6.02, 3.476, 1.229], [-8.027, 6.951, 1.229], [0.0, 4.634, 2.048], [-2.007, 1.158, 2.048], [-8.027, 4.634, 2.048], [-10.033, 1.158, 2.048], [-4.013, 4.634, 2.048], [-6.02, 1.158, 2.048], [0.0, 4.634, 4.506], [-2.007, 1.158, 4.506], [-8.027, 4.634, 4.506], [-10.033, 1.158, 4.506], [-4.013, 4.634, 4.506], [-6.02, 1.158, 4.506], [-10.033, 5.793, 5.325], [0.0, 2.317, 5.325], [-6.02, 5.793, 5.325], [-8.027, 2.317, 5.325], [-2.007, 5.793, 5.325], [-4.013, 2.317, 5.325], [-4.08, 2.379, 7.724], [-2.057, 5.838, 7.764], [-0.046, 2.329, 7.784], [-6.018, 5.712, 7.778], [-10.058, 5.755, 7.804], [-7.956, 2.293, 7.907], [-2.084, 3.522, 8.54], [-12.083, 6.951, 8.578], [-4.087, 0.086, 8.523], [-10.058, 3.405, 8.61], [-8.017, 6.83, 8.632], [-5.957, 3.471, 8.889], [-4.551, 0.809, 10.817], [-2.454, 3.886, 10.938], [-7.68, 5.936, 10.973], [-0.056, 6.844, 11.028], [-10.256, 3.092, 11.071], [-5.215, 3.766, 11.475], [-2.709, 6.472, 11.847], [-0.543, 2.349, 11.905], [-10.106, 5.408, 11.935], [-7.669, 1.219, 12.112], [-8.024, 3.71, 12.646], [-0.743, 4.95, 12.723], [-5.648, 6.422, 12.696], [-3.176, 2.136, 12.692], [-10.334, 0.956, 12.732], [-3.574, 4.718, 13.622], [-5.825, 2.097, 13.616], [-1.107, 0.577, 13.722], [-10.747, 3.438, 13.752], [-8.357, 6.227, 13.77], [-11.038, 5.988, 14.564], [-3.816, 0.349, 14.532], [-1.418, 3.142, 14.557], [-6.258, 4.608, 14.536], [-8.623, 1.861, 14.604], [-4.076, 2.93, 15.469], [-1.714, 5.673, 15.462], [-8.926, 4.363, 15.506], [-6.49, 0.218, 15.462], [-11.332, 1.558, 15.485], [-2.005, 1.277, 16.357], [-11.63, 4.088, 16.368], [-6.791, 2.737, 16.342], [-4.415, 5.471, 16.339], [-9.219, 6.895, 16.363], [-2.3, 3.824, 17.257], [-11.951, 6.617, 17.252], [-7.11, 5.275, 17.244], [-4.702, 1.071, 17.246], [-9.527, 2.473, 17.267], [-4.981, 3.621, 18.142], [-2.598, 6.37, 18.15], [-9.812, 5.019, 18.152], [-7.391, 0.861, 18.139], [-0.191, 2.205, 18.152], [-2.887, 1.98, 19.049], [-0.486, 4.757, 19.044], [-7.691, 3.421, 19.028], [-5.289, 6.183, 19.027], [-10.121, 0.607, 19.036], [-0.808, 0.336, 19.957], [-10.416, 3.148, 19.944], [-5.586, 1.774, 19.948], [-3.187, 4.52, 19.975], [-7.998, 5.95, 19.943]]}}], "notes_on_the_results": {"notes": ["the chemical potentials given are in the middle of the range that the two crystals allow; the search could add or remove atoms at those, as if from a reservoir, and the interface energy includes what that gained; had the two crystals been their only source, with pure elements left over, the same cells would give about 1.3 J/m², or less if those elements reacted in turn", "at hole barriers under 0.02 eV the Fermi level is inside r²SCAN's own valence band, whose holes may hold the barrier up", "in 1 of its 3 cells the two crystals have mixed, so the interface isn't abrupt: the barrier there is that of the mixed layer found, and not of the contact's own crystal and face, and the interface energy includes the heat of that reaction, as far as this thin cell and short search let it go"]}, "run_times": ["structure search with the learned potential PET-MAD, 5 runs (153 to 226 atoms): 565 to 978 s each on 16 vCPUs (AMD EPYC, Intel Xeon).", "r²SCAN relaxation in our DFT code, 2 runs (153 to 179 atoms): 157 to 183 s each on 16 vCPUs (AMD EPYC).", "r²SCAN single point in our DFT code (179 atoms): 586 s on 16 vCPUs (AMD EPYC).", "r²SCAN relaxation in our DFT code (226 atoms): 163 s on 60 vCPUs (AMD EPYC).", "r²SCAN single point in our DFT code (226 atoms): 332 s on 60 vCPUs (AMD EPYC).", "r²SCAN single point in our DFT code (153 atoms): 113 s on 16 vCPUs (AMD EPYC)."]}